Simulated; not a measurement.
{"formula": "Li2Cu3(SeO3)2(SeO4)2", "space_group": "C2/c", "property": "magnetic ground state among collinear orders", "method": {"name": "r²SCAN", "program": "dft", "known_error": "On insulators without a U in our tests, it told rightly whether a magnet has a net moment or is an antiferromagnet in 124 of 135, missed measured ordered moments by 0.4 μB on average, and gave an order to 9 of 22 that really have none. Its competing phases and elements may have used any of our builds. Put on one zero, their energies agreed within 0.13 meV per atom in nine of ten, but about one magnetic run in fifty ended in another state."}, "notes": ["The moments are spins alone, and a site's is that within a sphere whose radius is about 0.4 of its atom's shortest bond.", "A label such as Cu1 counts that element's sites, in the structure's order."], "caution": "Some of these results are doubtful; see the notes after them.", "values": {"magnetic_order": "antiferromagnetic", "kind_of_order_is_decided_in_this_method": true, "net_moment_μB_per_formula_unit": 0.0, "site_moments_μB": {"Cu1": [0.65, -0.65], "Cu2": [0.67, -0.67], "O1": [0.05, -0.05], "O2": [0.05, -0.05], "O6": [0.04, -0.04], "O7": [0.05, -0.05]}, "list_of_orders": [{"order": "the ground state's order (spins opposed in all of the Cu1–Cu2 pairs at 3.67 Å, none at 3.70 Å, all of the Cu2–Cu2 pairs at 4.96 Å and half at 5.73 Å)", "energy_meV_per_magnetic_atom": -46}, {"order": "spins opposed in all of the Cu1–Cu2 pairs at 3.67 Å, none at 3.70 Å, none of the Cu2–Cu2 pairs at 4.96 Å and half at 5.73 Å", "energy_meV_per_magnetic_atom": -46}, {"order": "spins opposed in all of the Cu1–Cu2 pairs at 3.67 Å, all at 3.70 Å, all of the Cu2–Cu2 pairs at 4.96 Å and none at 5.73 Å", "energy_meV_per_magnetic_atom": -44}, {"order": "parallel spins", "energy_meV_per_magnetic_atom": 0}]}, "structure": {"cell": {"a": 21.024, "b": 4.987, "c": 14.586, "beta": 129.71}, "sites": [["Li", "8f", 0.1806, 0.0129, 0.376], ["Cu", "4a", 0, 0, 0], ["Cu", "8f", 0.1143, 0.4942, 0.9696], ["Se", "8f", 0.082, 0.4714, 0.7073], ["Se", "8f", 0.1857, 0.0243, 0.0982], ["O", "8f", 0.0047, 0.3495, 0.366], ["O", "8f", 0.081, 0.2786, 0.6126], ["O", "8f", 0.0857, 0.1651, 0.0103], ["O", "8f", 0.0962, 0.2813, 0.8105], ["O", "8f", 0.1572, 0.311, 0.2661], ["O", "8f", 0.1728, 0.1765, 0.4926], ["O", "8f", 0.2216, 0.3112, 0.0818]], "relaxed_in": "r²SCAN", "starting_structure": "a calculated one from the Materials Project"}, "ground_state": {"method": "r²SCAN", "program": "dft", "energy_above_hull_meV_per_atom": 0}, "notes_on_the_results": {"notes": ["By their coarse meshes of k-points, the list's energies can be several meV off.", "Spins are opposed in all of the Cu1–Cu2 pairs at 3.66 Å and in none at 3.70 Å. The pairs that O bridges at over 140° are Cu–O–Cu at 3.66 Å (143°), all opposed.", "This is the lowest state found from 23 collinear starts. The list's distances and energies, per Cu, are from rougher runs with fewer k-points, on the structure relaxed from parallel spins. With the two compared states relaxed and with the full k-points, this state lies 48 meV per Cu below parallel spins. The list leaves out further states, from −44 up.", "Without a U, the gap in r²SCAN of a compound with moments on an open d shell can be several times too narrow."]}}